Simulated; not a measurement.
{"material": "amorphous SiO₂/largely crystalline HfO₂ with an oxide layer of Sn", "family": "dipole layers between amorphous silica and largely crystalline hafnia", "design": {"dopant": "Sn", "codopant": null, "share": 50}, "added_cations_1e14_per_cm2": {"Sn": 7.26}, "method": "Learned potentials made this structure. NEP89 quenched the two films, and PET-MAD relaxed them, and then, with every mass set to 25 u, melted the middle of the stack at 5000 K, held it at 3200 K for 4.5 ps, cooled it to 1400 K in 9 ps and then to 100 K, and relaxed it. r²SCAN at 500 eV (PAW, Γ point, dipole correction) then relaxed it for up to 12 steps, towards 0.12 eV/Å. Atoms tagged 0 stayed where the potentials put them, and those tagged 2 moved as one body. The undoped stacks' and crystalline oxides' values were calculated beforehand in the DFT code, with the same PAW files. A threshold shift is the vacuum step of a blank, which is the same stack with a layer of HfO₂, less this stack's.", "check_against_measurements": "This method missed its check: for six elements, differences between mean shifts were 0.32 V off, where 0.25 was allowed and predicting no change gives 0.44. That supports a large change's direction, and not its size. The other quantities are unchecked. No measured shift was compared for Sn.", "limits": "There is no silicon channel, gate metal or fixed charge, and the layer was put at the interface by hand. The potentials have no explicit long-range electrostatics. PET-MAD's energies favour large dipoles more than r²SCAN's do, so it probably exaggerates differences between layers. The slab's free faces can set its gap. The melt's height is fixed by an assumed volume for each oxide, which the added thickness mostly repeats.", "note": "This is one small glass. Its step scatters from glass to glass by 0.6 to 1.2 V, depending on the layer, so only the mean of many is a prediction. A state's shares are as the DFT code divides it among the atoms, and another division would give other shares.", "zero_of_the_shifts": "The blank only adds HfO₂ to HfO₂, which should shift nothing, yet its vacuum step lies 0.26 ± 0.05 V from that of the stack with no layer, for an unknown cause. So the zero of these shifts is unsure by about that much, and those from the blank were mostly more negative than the measured ones. This layer's mean shift is negative from the blank and positive from the stack with no layer, so the calculation doesn't show which way it moves a threshold.", "threshold_shift_of_all_cells_V": {"mean": -0.005, "standard_error": 0.066, "cells": 121, "mean_from_the_stack_with_no_layer": 0.246}, "r2SCAN": {"vacuum_step_hafnia_less_silica_eV": -2.164, "slab_gap_eV": 3.048, "highest_filled_state_shares": {"Si": 0.03, "O": 0.96, "Hf": 0.0, "Sn": 0.01}, "lowest_empty_state_shares": {"Si": 0.02, "O": 0.6, "Hf": 0.06, "Sn": 0.32}, "threshold_shift_V": 0.022, "largest_force_left_eV_per_angstrom": 0.096, "dopants": {"Sn": {"effective_coordination_number": 5.09, "oxygen_bond_angstrom": 2.038, "share_of_its_oxygens_on_Si": 0.43, "share_of_its_oxygens_on_Hf": 0.6}}, "Si_O_Si_bridges": 39, "oxygens_on_one_Si": 18, "O_O_bonds": 0}, "structure_from_the_learned_potentials": {"cell_angstrom": [10.5, 10.5, 30.0], "elements": "Si Si O O O Si O Si Si O O Si O O Si O O O O O O Si O O Si Si Si Si O O O Si O O O O Si O Si O O O O O Si O O O Si O O Si O Si O O Si O O O Si O Si O O O O O Si O Si O Hf O Hf O O O O O O O O O Hf Hf Hf Hf O O O O O O O Hf Hf Hf O O O O O Hf Hf O O O O Hf O Hf O O O Hf O Hf Hf O Hf O O Hf O O O O Hf Hf Hf O Hf O O O O O Hf O Hf O O O O O Sn O O Sn O O O Sn O Sn O O Sn O Sn O O Sn O Sn O O", "tags": "110100111011100001001011010000100110001000000011011111000101111100111011111111111121212121222112112221222221222212122122121212212121112121111222111111111111111111111111", "positions_angstrom": [[0.359, 5.988, 17.078], [5.711, 7.536, 9.802], [6.332, 1.3, 5.49], [3.458, 4.521, 12.069], [5.314, 8.679, 8.698], [4.929, 1.329, 6.344], [4.488, 2.082, 11.769], [7.586, 4.043, 10.848], [0.894, 6.162, 13.676], [9.841, 3.925, 7.218], [4.476, 1.095, 15.665], [8.842, 1.303, 11.84], [1.108, 3.353, 11.697], [1.359, 10.039, 5.737], [8.41, 9.022, 7.684], [3.289, 8.158, 5.917], [5.456, 6.79, 6.714], [8.068, 2.658, 11.512], [3.045, 9.826, 7.93], [9.927, 9.384, 7.256], [4.468, 6.617, 10.296], [8.284, 3.799, 7.679], [2.268, 1.333, 10.506], [1.249, 4.66, 14.177], [10.483, 0.13, 6.382], [6.345, 6.907, 15.442], [7.74, 1.018, 6.265], [6.879, 6.454, 7.408], [4.402, 2.863, 6.424], [0.426, 1.409, 7.252], [10.205, 1.167, 10.985], [3.821, 6.833, 6.696], [3.861, 0.31, 5.654], [8.135, 2.579, 15.438], [0.017, 1.757, 15.728], [8.003, 7.577, 7.08], [0.567, 2.962, 7.644], [3.082, 6.84, 8.175], [0.907, 2.173, 10.611], [7.867, 2.301, 7.251], [8.279, 9.181, 9.276], [9.19, 0.723, 5.511], [6.716, 6.516, 9.027], [3.444, 5.372, 6.07], [4.472, 10.071, 8.703], [1.948, 3.514, 7.069], [9.304, 1.356, 13.382], [4.34, 10.416, 10.271], [2.856, 9.693, 6.3], [8.305, 5.295, 11.572], [5.99, 4.142, 11.252], [3.431, 5.795, 9.335], [6.51, 8.261, 11.01], [9.113, 1.365, 14.97], [8.104, 3.951, 9.271], [0.556, 2.949, 9.262], [3.469, 4.04, 7.02], [9.874, 6.547, 14.089], [7.447, 10.14, 7.046], [10.09, 4.592, 16.617], [4.793, 3.599, 12.242], [3.152, 10.478, 12.666], [1.929, 4.738, 11.54], [6.834, 7.289, 13.938], [3.98, 4.497, 8.525], [5.157, 0.792, 7.878], [2.103, 5.255, 10.021], [7.863, 0.064, 11.482], [3.555, 0.832, 11.357], [7.414, 4.981, 6.983], [7.94, 9.076, 10.855], [8.999, 8.218, 11.711], [7.739, 4.634, 20.39], [0.598, 3.272, 18.847], [7.738, 9.875, 20.608], [1.102, 0.944, 19.577], [0.774, 6.067, 18.716], [1.026, 5.958, 12.084], [5.957, 3.2, 17.022], [2.369, 0.595, 17.376], [6.106, 3.197, 20.716], [6.199, 0.307, 17.459], [2.46, 9.569, 24.501], [6.018, 5.722, 20.624], [2.458, 2.884, 22.976], [2.545, 2.286, 18.773], [5.958, 8.133, 22.981], [4.279, 10.146, 17.354], [4.208, 6.73, 22.495], [6.205, 8.493, 20.828], [9.46, 9.565, 24.506], [7.708, 9.252, 22.688], [2.458, 1.508, 24.448], [9.509, 5.688, 20.49], [7.684, 6.116, 18.797], [4.21, 0.219, 24.073], [2.635, 7.432, 19.185], [9.577, 1.831, 19.341], [2.459, 6.759, 24.451], [0.709, 9.252, 22.685], [0.712, 6.731, 22.494], [5.132, 3.592, 13.846], [0.708, 4.002, 22.683], [5.959, 2.885, 22.976], [7.71, 0.218, 24.074], [2.456, 4.317, 24.502], [7.707, 6.732, 22.495], [2.422, 3.216, 20.792], [4.208, 1.481, 22.492], [7.709, 5.468, 24.074], [0.711, 1.48, 22.49], [9.459, 2.884, 22.975], [9.405, 8.448, 20.864], [5.96, 4.313, 24.505], [7.461, 1.053, 19.551], [4.208, 5.468, 24.076], [7.71, 1.48, 22.491], [7.899, 4.022, 16.707], [0.71, 5.468, 24.073], [9.459, 6.755, 24.448], [0.698, 9.838, 20.63], [4.209, 4.003, 22.687], [2.348, 8.57, 20.796], [9.459, 8.134, 22.98], [4.497, 8.628, 18.644], [4.212, 9.255, 22.684], [9.459, 1.504, 24.444], [8.082, 3.397, 18.674], [2.46, 8.135, 22.978], [5.993, 7.306, 19.228], [0.71, 0.219, 24.072], [2.695, 3.307, 16.898], [4.186, 4.753, 20.511], [4.245, 1.044, 18.932], [5.958, 9.562, 24.51], [9.816, 7.26, 17.088], [9.46, 4.315, 24.503], [1.147, 9.803, 15.181], [4.404, 3.006, 15.59], [9.444, 3.193, 20.882], [0.747, 4.568, 20.404], [5.96, 1.503, 24.443], [7.71, 4.003, 22.686], [5.956, 6.754, 24.45], [1.79, 5.977, 16.368], [2.008, 7.289, 13.989], [2.804, 0.29, 14.564], [4.764, 6.476, 15.591], [9.532, 0.236, 17.788], [1.152, 3.358, 15.585], [4.253, 6.233, 18.984], [7.186, 5.575, 15.847], [8.535, 10.378, 15.315], [7.777, 9.749, 17.005], [2.568, 2.306, 14.517], [8.382, 6.762, 12.846], [3.898, 9.241, 15.445], [2.334, 8.352, 17.333], [9.407, 7.285, 19.133], [2.394, 5.76, 20.541], [5.908, 2.191, 18.867], [0.499, 8.771, 18.925], [4.212, 3.53, 18.984], [3.022, 7.437, 15.618], [7.847, 8.762, 18.825], [0.804, 9.859, 17.132], [6.641, 8.101, 16.549], [9.477, 0.409, 20.788]]}, "structure_after_r2SCAN": {"cell_angstrom": [10.5, 10.5, 30.0], "elements": "Si Si O O O Si O Si Si O O Si O O Si O O O O O O Si O O Si Si Si Si O O O Si O O O O Si O Si O O O O O Si O O O Si O O Si O Si O O Si O O O Si O Si O O O O O Si O Si O Hf O Hf O O O O O O O O O Hf Hf Hf Hf O O O O O O O Hf Hf Hf O O O O O Hf Hf O O O O Hf O Hf O O O Hf O Hf Hf O Hf O O Hf O O O O Hf Hf Hf O Hf O O O O O Hf O Hf O O O O O Sn O O Sn O O O Sn O Sn O O Sn O Sn O O Sn O Sn O O", "tags": "110100111011100001001011010000100110001000000011011111000101111100111011111111111121212121222112112221222221222212122122121212212121112121111222111111111111111111111111", "positions_angstrom": [[0.704, 5.858, 17.106], [5.716, 7.538, 9.8], [6.332, 1.3, 5.49], [3.485, 4.52, 12.137], [5.314, 8.679, 8.698], [4.929, 1.329, 6.344], [4.444, 2.084, 11.764], [7.59, 4.036, 10.842], [0.953, 6.065, 13.701], [9.841, 3.925, 7.218], [4.779, 0.989, 15.665], [8.841, 1.295, 11.83], [1.178, 3.284, 11.691], [1.359, 10.039, 5.737], [8.41, 9.022, 7.684], [3.289, 8.158, 5.917], [5.456, 6.79, 6.714], [8.081, 2.673, 11.555], [3.045, 9.826, 7.93], [9.927, 9.384, 7.256], [4.473, 6.618, 10.301], [8.284, 3.799, 7.679], [2.237, 1.232, 10.515], [1.207, 4.541, 14.194], [10.483, 0.13, 6.382], [6.576, 6.82, 15.495], [7.74, 1.018, 6.265], [6.879, 6.454, 7.408], [4.402, 2.863, 6.424], [0.426, 1.409, 7.252], [10.172, 1.164, 10.933], [3.821, 6.833, 6.696], [3.861, 0.31, 5.654], [8.435, 2.56, 15.482], [0.29, 1.651, 15.634], [8.003, 7.577, 7.08], [0.567, 2.962, 7.644], [3.082, 6.84, 8.175], [0.91, 2.132, 10.586], [7.867, 2.301, 7.251], [8.279, 9.181, 9.276], [9.19, 0.723, 5.511], [6.716, 6.516, 9.027], [3.444, 5.372, 6.07], [4.472, 10.071, 8.703], [1.948, 3.514, 7.069], [9.364, 1.302, 13.355], [4.367, 10.416, 10.271], [2.856, 9.693, 6.3], [8.291, 5.302, 11.568], [5.99, 4.116, 11.232], [3.442, 5.798, 9.332], [6.522, 8.252, 11.015], [9.336, 1.31, 14.952], [8.104, 3.951, 9.271], [0.556, 2.949, 9.262], [3.469, 4.04, 7.02], [9.955, 6.549, 14.099], [7.447, 10.14, 7.046], [10.371, 4.483, 16.709], [4.817, 3.579, 12.246], [3.233, 10.425, 12.673], [1.972, 4.685, 11.541], [7.011, 7.252, 13.998], [3.98, 4.497, 8.525], [5.157, 0.792, 7.878], [2.135, 5.235, 10.038], [7.841, 0.068, 11.485], [3.556, 0.803, 11.352], [7.414, 4.981, 6.983], [7.939, 9.083, 10.849], [9.027, 8.245, 11.7], [8.145, 4.453, 20.421], [0.974, 3.117, 18.86], [8.141, 9.704, 20.645], [1.507, 0.79, 19.607], [1.132, 5.933, 18.734], [1.038, 5.875, 12.108], [6.285, 3.078, 17.046], [2.724, 0.42, 17.386], [6.5, 3.003, 20.739], [6.56, 0.185, 17.452], [2.891, 9.338, 24.514], [6.442, 5.542, 20.602], [2.888, 2.654, 22.989], [2.92, 2.125, 18.769], [6.388, 7.902, 22.994], [4.654, 9.982, 17.313], [4.639, 6.499, 22.508], [6.618, 8.299, 20.837], [9.89, 9.334, 24.519], [8.138, 9.021, 22.702], [2.888, 1.278, 24.461], [9.91, 5.499, 20.521], [8.116, 5.948, 18.796], [4.641, -0.012, 24.086], [3.064, 7.276, 19.184], [9.969, 1.658, 19.355], [2.889, 6.528, 24.464], [1.139, 9.021, 22.698], [1.142, 6.5, 22.507], [5.249, 3.546, 13.834], [1.139, 3.771, 22.696], [6.389, 2.654, 22.989], [8.14, -0.013, 24.087], [2.886, 4.086, 24.515], [8.137, 6.501, 22.508], [2.823, 3.037, 20.811], [4.638, 1.25, 22.505], [8.139, 5.238, 24.087], [1.141, 1.249, 22.503], [9.889, 2.653, 22.988], [9.823, 8.252, 20.892], [6.39, 4.082, 24.518], [7.834, 0.866, 19.576], [4.638, 5.238, 24.089], [8.14, 1.249, 22.504], [8.211, 3.975, 16.762], [1.14, 5.237, 24.086], [9.889, 6.524, 24.461], [1.13, 9.683, 20.669], [4.639, 3.772, 22.7], [2.762, 8.38, 20.814], [9.889, 7.903, 22.993], [4.851, 8.48, 18.664], [4.642, 9.024, 22.697], [9.889, 1.273, 24.457], [8.426, 3.216, 18.703], [2.89, 7.904, 22.991], [6.395, 7.156, 19.21], [1.14, -0.012, 24.085], [2.998, 3.174, 16.92], [4.598, 4.579, 20.524], [4.628, 0.892, 18.886], [6.388, 9.332, 24.523], [10.216, 7.174, 17.105], [9.89, 4.084, 24.516], [1.45, 9.67, 15.218], [4.706, 2.902, 15.619], [9.855, 2.989, 20.903], [1.154, 4.391, 20.431], [6.39, 1.272, 24.456], [8.14, 3.772, 22.699], [6.386, 6.523, 24.464], [2.111, 5.787, 16.349], [2.127, 7.137, 14.007], [3.07, 0.208, 14.592], [5.002, 6.397, 15.645], [9.909, 0.09, 17.785], [1.424, 3.258, 15.606], [4.675, 6.066, 19.006], [7.412, 5.486, 15.892], [8.758, 10.333, 15.34], [8.139, 9.612, 17.036], [2.839, 2.228, 14.556], [8.497, 6.758, 12.816], [4.161, 9.123, 15.39], [2.685, 8.159, 17.326], [9.816, 7.123, 19.163], [2.803, 5.584, 20.514], [6.302, 2.025, 18.86], [0.896, 8.642, 18.964], [4.597, 3.359, 19.005], [3.256, 7.323, 15.55], [8.256, 8.612, 18.845], [1.163, 9.669, 17.159], [6.909, 7.987, 16.64], [9.887, 0.212, 20.771]]}, "run_times": ["melt and quench of 2 cells with the learned potential PET-MAD, 64 runs (168 atoms): 2,210 to 6,397 s each on 4 vCPUs (AMD EPYC, Intel Xeon).", "r²SCAN relaxation, 126 runs (168 atoms): 108 to 1,826 s each on 16 vCPUs (AMD EPYC, Intel Xeon).", "HSE06 single point, 4 runs (168 atoms): 455 to 894 s each on 16 vCPUs (AMD EPYC, Intel Xeon)."]}